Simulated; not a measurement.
{"series": "The residual resistivity of amorphous Mo–Si–N with about 10 at.% N", "what_changes": "the share of Si, in place of Mo", "about": "These values are gathered from the members' own records, and the series may have further members that aren't given here. A pair of members is compared in the methods that have both. The methods disagree on it if two put it in opposite orders, each by more than any stated margin, and it's otherwise too close to tell if one is within that margin. Signs are counted likewise. A percentage is null where the mean size is within the margin. Agreement between methods doesn't show that they're right.", "quantities": [{"quantity": "the residual resistivity, in µΩ·cm", "methods_and_checks": ["The Kubo–Greenwood formula on plane-wave DFT in VASP, with our own extrapolation from an added scattering rate η to none, in three glasses of about 140 atoms that a learned potential quenched, with their atoms at rest after relaxations by a learned potential and then PBEsol. The cells' scatter leaves a value unsure by several per cent or more, in all the methods alike, so close members' order is unsure. We haven't tested the size of the glass's cell, or the speed of its quench. This method missed its lab check on glasses. r²SCAN (or PBEsol, for one with moments) was off by a factor of 1.5 on average, where our limit for passing is 1.35, against the measured resistivities of 14 amorphous alloys of transition metals with Si, Al or N. It was too low for 12 of them, and sevenfold too low for the richest in Si. It also put two of Ti with Si in the wrong order, among three pairs that differ only in composition. All were of two elements, only one had N, and none had Cu, Ru, Rh, Ir, B, C, O or two transition metals."], "members": [{"member": "17.9 at.% Si", "note": "Its Si atoms have on average 0.0 N within 2.2 Å. So fast a quench keeps much of the melt's chemical order, and a real film may have more such bonds, and another resistivity.", "r²SCAN": 142.0, "PBEsol": 137.0, "LDA": 136.0}, {"member": "35.7 at.% Si", "note": "Its Si atoms have on average 0.1 N within 2.2 Å. So fast a quench keeps much of the melt's chemical order, and a real film may have more such bonds, and another resistivity.", "r²SCAN": 185.0, "PBEsol": 176.0, "LDA": 175.0}, {"member": "54.3 at.% Si", "note": "Above about 300 µΩ·cm, localisation and the functionals' too small gaps matter, so the true value may be far higher. In our lab check, glasses with 65% of Si or more came out too low, by up to sevenfold. Its Si atoms have on average 0.4 N within 2.2 Å. So fast a quench keeps much of the melt's chemical order, and a real film may have more such bonds, and another resistivity.", "r²SCAN": 342.0, "PBEsol": 312.0, "LDA": 310.0}], "agreement": {"margin": 10.0, "all methods": {"on_each_member's_sign": {"agree": 3, "disagree": 0}, "on_each_pair's_order": {"agree": 3, "disagree": 0}}, "PBEsol against r²SCAN": {"on_each_member's_sign": {"agree": 3, "disagree": 0}, "on_each_pair's_order": {"agree": 3, "disagree": 0}, "mean_difference": -14.7, "mean_absolute_difference_as_percent_of_the_mean_size": 6.6, "mean_absolute_difference_in_changes_between_members_as_percent_of_their_mean_size": 12.5}, "LDA against r²SCAN": {"on_each_member's_sign": {"agree": 3, "disagree": 0}, "on_each_pair's_order": {"agree": 3, "disagree": 0}, "mean_difference": -16.0, "mean_absolute_difference_as_percent_of_the_mean_size": 7.2, "mean_absolute_difference_in_changes_between_members_as_percent_of_their_mean_size": 13.0}}}]}